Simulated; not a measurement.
{"step": "SiH2I2* → SiHI2* + H*", "covered_by": "PF3*, 3 in the cell, or 3.1 a nm²", "face": "CsCl-type RuSi(110)", "about": "Part of a network of reactions for the thermal atomic layer deposition of RuSi on itself. The slab was cut from the crystal at rev-vdW-DF2's lattice (a = 2.931 Å), and is 6.3 Å thick, with its lowest 50% of atoms held and Ru and Si outermost. In rev-vdW-DF2 it had the lowest surface energy of 8 endings of 5 low-index faces that aren't polar, each in its smallest cell, at chemical potentials midway between those of the film's equilibria with its two neighbouring solids. In rev-vdW-DF2's tests of this slab with Cl, CO and an adatom, a finer k-mesh than the energies' moved an energy of adsorption by up to 0.03 eV (1.5%), a wider cell (where the site was the same) by 0.02 eV (1.1%), and more held layers by 0.04 eV (2.2%), where the percentages are of those energies' mean size. The film is taken to be this form of the crystal, though it may grow in another, or be amorphous.", "method": "Plane-wave PAW DFT in our DFT code. rev-vdW-DF2 made the structures and vibrations, from starts that learned potentials proposed, and r²SCAN+rVV10, optB88-vdW and RPBE are single points on those structures. optB88-vdW is close kin to rev-vdW-DF2, so their agreement shows little. RPBE has no dispersion, so it binds large fragments too weakly, to the slab and to each other. A star marks what is adsorbed. Energies are electronic, with no zero-point energy unless they say so. PET-MAD ran with D3 dispersion. The slab is Ru32Si32, with its lowest 32 atoms held, in a cell of 0.97 nm² by 22.5 Å, with a dipole correction. Its k-mesh is 2×2 shifted for structures and 3×3 for energies, which are extrapolated from a Gaussian smearing of 0.2 eV. Each energy had a search for lower electronic states. rev-vdW-DF2's also tested for a magnet, and the other methods have spin only where it found one. In a bond or a structure the slab's atoms are marked (s) and the layer's (l), and z is from the slab's highest atom under the layer alone. Atoms count as bonded within 1.22 times the sum of their covalent radii plus 0.1 Å, and hollows of different stacking aren't told apart. Wavenumbers are with the slab held still, so by the reduced mass the stretch of a bond to one of its atoms is too low, by up to about half where that atom is much the lighter. The layer is held still too, so the stretch of a heavy atom's bond to one of its light atoms can be several times too low. The layer's copies are spectators, and whatever the equation names is added to them. Every structure has that same count, which stay whole on the slab but are arranged anew, and its energy is taken against the layer alone, as its own search arranged it, which needn't be the lowest way. What is added can squeeze the spectators into the rest of a small cell, which can cost more than on a wide face at this coverage. Only a metal atom that is added, bare or in a complex, may bond to spectators, and not if one of its ligands is their like. Any other bond to one counts as another species, and so as another step. Whether such a layer would form, or last at a process's temperature, isn't tested here. Each reactant and product is at its lowest found, in a cell of its own with the whole layer. But SiH2I2* was sought by landing the free molecule, so a lower form may lie behind a barrier. A path may pass through such a form, and the values still count from the given one.", "the_layer_alone_in_rev-vdW-DF2": {"copies_by_their_bonds": {"P to 1 Ru": 3}}, "search": "The learned potential PET-MAD began 18 scans and 40 guesses with the bonds half made, tried tops in 64 further arrangements of the spectators, and refined the lowest. DFT tried 3 of its lowest paths, and a lower one may exist. Moves between sites, of the spectators too, are taken to be faster than the step.", "known_errors": ["Against 15 barriers of small molecules on Ru, Rh, Ir and NiAl, derived from measurements (three are those of functionals that match molecular beams, one of them RPBE), the mean absolute error was 0.41 eV (46% of the mean size) in rev-vdW-DF2, 0.50 (55%) in r²SCAN+rVV10, 0.35 (39%) in optB88-vdW and 0.16 (18%) in RPBE. On average rev-vdW-DF2 put the 7 from the gas 0.56 eV (77%) too low, the 5 splittings on the surface 0.29 eV (31%) too low and the 3 recombinations 0.28 eV (22%) too high. In rev-vdW-DF2, 29 differences between them of over 0.2 eV (0.87 on average) were 58% off, and 86% had the right sign. So rev-vdW-DF2 missed our pass mark (0.2 eV and 25%, with differences under 50% off and 85% right in sign). RPBE met it. Trends between faces are barely tested. No measured case had a halogen, a precursor or a large ligand, or was on Mo or a silicide.", "That check is of clean faces. Among spectators only two values were checked, water's binding among O on Ru and CO's barrier to burning among O on Rh (with 0.44 of a layer, against the measured 0.5), and the mean absolute error was 0.18 eV (20% of the mean size) in rev-vdW-DF2, 0.33 (37%) in r²SCAN+rVV10, 0.18 (21%) in optB88-vdW and 0.27 (30%) in RPBE. These are too few for a pass.", "A lower arrangement may exist. A fragment that is no step's reactant has seldom had such a start.", "Of 161 random states and tops on covered faces, a search twice as long from another seed found one lower by over 0.1 eV for 29 (18%), by 1.12 eV at most, and only a higher one for 25. It found one for 1 of the 2 that had none.", "In 14 random cases with no spin in the narrower cells, VASP's r²SCAN+rVV10 gave the saddles' heights over their two ends within 0.008 eV of this program's on average (1.0% of their mean size), and 0.04 eV at worst."], "outcome": "The top is a saddle that was converged on DFT's forces, with a negative curvature along its mode. DFT relaxations from its two sides gave the structures before and after it. Those could stop at 0.05 eV/Å, so either may be a shelf and no true minimum.", "top_above_the_reactants_eV": {"covered": {"rev-vdW-DF2": 0.05, "r²SCAN+rVV10": 0.09, "optB88-vdW": 0.05, "RPBE": 0.11, "range": "0.06 eV, of values near zero (0.04 eV without RPBE)"}, "clean": {"rev-vdW-DF2": 0.24, "r²SCAN+rVV10": 0.28, "optB88-vdW": 0.27, "RPBE": 0.31}}, "top_above_the_free_molecule_eV": {"covered": {"rev-vdW-DF2": -0.8, "r²SCAN+rVV10": -0.9, "optB88-vdW": -0.75, "RPBE": 1.04, "range": "1.94 eV, 222% of their mean size (0.15 eV without RPBE)", "signs": "differ, but only by RPBE's"}, "clean": {"rev-vdW-DF2": -1.64, "r²SCAN+rVV10": -1.81, "optB88-vdW": -1.46, "RPBE": -0.49}}, "top_above_the_products_eV": {"covered": {"rev-vdW-DF2": 0.95, "r²SCAN+rVV10": 1.04, "optB88-vdW": 1.01, "RPBE": 1.01, "range": "0.09 eV, 9% of their mean size (0.09 eV without RPBE)"}, "clean": {"rev-vdW-DF2": 0.75, "r²SCAN+rVV10": 0.71, "optB88-vdW": 0.81, "RPBE": 0.53}}, "reaction_energy_eV": {"covered": {"rev-vdW-DF2": -0.9, "r²SCAN+rVV10": -0.95, "optB88-vdW": -0.96, "RPBE": -0.9, "range": "0.06 eV, 6% of their mean size (0.06 eV without RPBE)", "signs": "agree"}, "clean": {"rev-vdW-DF2": -0.5, "r²SCAN+rVV10": -0.43, "optB88-vdW": -0.54, "RPBE": -0.22}}, "rise_of_the_top_from_the_clean_face_eV": {"rev-vdW-DF2": 0.84, "r²SCAN+rVV10": 0.9, "optB88-vdW": 0.71, "RPBE": 1.53, "range": "0.82 eV, 82% of their mean size (0.19 eV without RPBE)", "signs": "agree"}, "entrance": "PET-MAD pressed the molecule through the layer onto the slab and lifted it off in several ways, and DFT relaxed only the highest point of the lowest one or two, with the height of its centre held and springs that keep its bonds from stretching far, which can raise it. A point whose layer then moved by over 0.8 Å is passed over, so the easiest way in may be lower. It lay 3.6 Å from the slab, and at -0.45 eV against the free molecule in rev-vdW-DF2. So no clear barrier over the gas was seen, but the potential may hide one further in. The layer moved by up to 0.7 Å in that relaxation, so a point further in may lie higher.", "rates": {"about": "By transition-state theory, at kT/h over the highest in free energy of the top and the two sides, with no tunnelling, diffusion or count of equivalent paths. Where two fragments meet, a constant is per site, and is to be multiplied by both coverages. The adsorbate's atoms vibrate harmonically on a rigid slab, with imaginary modes and those under 50 cm⁻¹ raised to that, which understates the entropy of what is loosely bound. They leave out the layer's own vibrations and the entropy of its arrangements.", "°C": [200, 300, 400], "forward": {"rev-vdW-DF2_zero_point_change_to_the_top_eV": -0.04, "rev-vdW-DF2_prefactor_over_the_top_at_300_°C_per_s": "6.9e+12", "log10_rate_constant_per_s": {"rev-vdW-DF2": [12.6, 12.7, 12.8], "r²SCAN+rVV10": [12.3, 12.4, 12.5], "optB88-vdW": [12.6, 12.7, 12.7], "RPBE": [12.0, 12.2, 12.3], "range": [0.6, 0.5, 0.5], "range_without_RPBE": [0.3, 0.3, 0.3]}}, "backward": {"rev-vdW-DF2_zero_point_change_to_the_top_eV": -0.05, "rev-vdW-DF2_prefactor_over_the_top_at_300_°C_per_s": "8.1e+12", "log10_rate_constant_per_s": {"rev-vdW-DF2": [3.2, 4.9, 6.2], "r²SCAN+rVV10": [2.3, 4.2, 5.5], "optB88-vdW": [2.6, 4.4, 5.7], "RPBE": [2.6, 4.4, 5.7], "range": [0.9, 0.7, 0.7], "range_without_RPBE": [0.9, 0.7, 0.7]}}, "from_the_gas": {"about": "Of an ideal gas that is trapped at every collision, and then either leaves or takes this step, on 15 sites a nm². It assumes a free way to where the path begins, which may be a ready hole in the layer, so the real chance may be orders of magnitude lower.", "collisions_per_site_and_s_at_10_Pa": [4800.0, 4400.0, 4000.0], "log10_chance_per_collision_if_the_way_in_is_free": {"rev-vdW-DF2": [0.0, 0.0, 0.0], "r²SCAN+rVV10": [0.0, 0.0, 0.0], "optB88-vdW": [0.0, 0.0, 0.0], "RPBE": [-15.5, -13.5, -12.0], "range": [15.5, 13.5, 12.0], "range_without_RPBE": [0.0, 0.0, 0.0]}}}, "in_rev-vdW-DF2": {"apart": {"SiH2I2*": "Si to 1 Ru; H to 1 Ru; I to 1 Ru", "H*": "H to 1 Ru", "SiHI2*": "I to 1 Ru; Si to 1 Ru"}, "along_the_path": {"before": {"eV_against_the_top_on_the_structures_mesh": -0.05, "parting_Si2–H4_Å": 1.81, "bonded": "Si to 1 Ru; H to 1 Ru; I to 1 Ru"}, "top": {"eV_against_the_top_on_the_structures_mesh": 0.0, "parting_Si2–H4_Å": 2.11, "bonded": "Si to 1 Ru; H to 1 Ru; I to 1 Ru"}, "after": {"eV_against_the_top_on_the_structures_mesh": -0.02, "parting_Si2–H4_Å": 2.38, "bonded": "Si to 1 Ru; H to 2 Ru; I to 1 Ru"}}, "at_the_top": {"bonds_to_the_slab_Å": {"Si2–Ru(s)": [2.38], "H4–Ru(s)": [1.67], "I5–Ru(s)": [2.78]}, "own_bonds_Å": {"I1–Si2": 2.48, "Si2–H3": 1.49, "Si2–I5": 2.63}, "bader_charge_e": 0.13, "bader_charges_e": {"I1": -0.44, "Si2": 1.57, "H3": -0.6, "H4": -0.13, "I5": -0.27}, "work_function_eV": {"the_layer_alone": 5.3, "with_it": 5.13}, "wavenumbers_cm-1": "271i 38 50 60 69 94 100 232 280 296 366 668 723 1714 2155", "to_the_nearest_spectators_Å": ["I1–F(l) 3.27", "I1–F(l) 3.32", "I1–F(l) 3.39"], "structure_Å": "I1 0.00 0.00 3.98; Si2 -1.22 1.42 2.35; H3 -2.40 1.88 3.14; H4 -2.04 -0.15 1.21; I5 0.26 3.58 2.57; Ru(s) -1.46 0.89 0.05; Ru(s) 0.27 3.25 -0.20; F(l) 3.16 -0.01 3.12; F(l) -2.99 -1.28 3.34; F(l) -0.85 -3.12 2.97"}}, "notes": ["On the clean face, the saddle's mode hardly changes the reacting Si–H distance, so it's mainly another motion, such as a turn, a slide or an approach to the slab.", "In RPBE the reactant lies above the free molecule at this structure, so barriers and rates from that state mean little there."], "doubts": ["Some of these results are doubtful; see the notes after them."], "notes_on_the_results": {"doubts": ["On PET-MAD 41 of 56 starts of SiH2I2* broke up, so it may split where it reaches the slab, as most of those starts put it in a ready hole in the layer. Its state is only the lowest that stayed whole.", "On PET-MAD 80 of 112 starts of SiH2I2* on the clean face broke up, so it may split as it lands. Its state is only the lowest that stayed whole."]}, "run_times": ["a search for a fragment's layers with the learned potential PET-MAD (96 atoms): 1,677 s on 16 vCPUs (AMD EPYC).", "anneals by molecular dynamics, and relaxations with a learned potential, and not DFT (76 atoms): 158 s on one shared H100.", "relaxations with a learned potential, and not DFT (76 atoms): 2 s on one shared H100.", "rev-vdW-DF2 relaxation of a slab in our DFT code, 5 runs (76 atoms): 56 to 157 s each on 16 vCPUs (AMD EPYC, Intel Xeon).", "rev-vdW-DF2 single point on a slab in our DFT code, with a search for lower electronic states, 3 runs (76 to 81 atoms): 17 to 251 s each on 16 vCPUs (AMD EPYC, Intel Xeon).", "a search for a fragment's poses with the learned potential PET-MAD (69 atoms): 579 s on 16 vCPUs (Intel Xeon).", "a search for a step's saddles with the learned potential PET-MAD, 2 runs (69 to 81 atoms): 486 to 1,172 s each on 16 vCPUs (AMD EPYC, Intel Xeon).", "a search for a fragment's poses among spectators with the learned potential PET-MAD (81 atoms): 575 s on 16 vCPUs (AMD EPYC).", "rev-vdW-DF2 search for a saddle and its ends in our DFT code, with the learned potential PET-MAD choosing the steps (81 atoms): 671 s on 16 vCPUs (Intel Xeon).", "r²SCAN+rVV10 single point on a slab in our DFT code, with a search for lower electronic states, 2 runs (76 to 81 atoms): 130 to 152 s each on 16 vCPUs (AMD EPYC, Intel Xeon).", "optB88-vdW single point on a slab in our DFT code, with a search for lower electronic states, 2 runs (76 to 81 atoms): 27 to 138 s each on 16 vCPUs (AMD EPYC, Intel Xeon).", "RPBE single point on a slab in our DFT code, with a search for lower electronic states, 2 runs (76 to 81 atoms): 29 to 33 s each on 16 vCPUs (AMD EPYC).", "rev-vdW-DF2 force constants of an adsorbate by finite differences in our DFT code (81 atoms): 445 s on 16 vCPUs (Intel Xeon)."]}